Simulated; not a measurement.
{"formula": "Rb2BaPbBr6", "space_group": "P2_1/c", "property": "Bader charges", "method": {"name": "r²SCAN+rVV10, with Bader's analysis of the density", "program": "our DFT code", "known_error": "In our tests on over 100 crystals, our DFT code's and VASP's mean charges of an element differed by 0.01 e in the median, and by about 0.3 e at most, in perchlorates, where our DFT code's match a calculation with all the electrons."}, "notes": ["A Bader charge is not an oxidation state: in a salt it's usually smaller, and in an alloy it also counts how the atoms share the space.", "Our own script averages the atoms' charges, and gives any maximum of the density on a bond between two like atoms of a non-metal or metalloid to those atoms.", "The values leave out spin–orbit coupling.", "The remaining notes are on the crystal's structure and ground state.", "Without spin–orbit coupling, the gap in r²SCAN+rVV10 of a halide of Tl or Pb is typically about 10% too narrow.", "With spin–orbit coupling a gap in r²SCAN+rVV10 is usually too narrow, so it needn't be nearer the real one than the gap without."], "structure": {"cell": {"a": 7.821, "b": 8.625, "c": 13.83, "beta": 123.45}, "sites": [["Rb", "4e", 0.2902, 0.0924, 0.7527], ["Ba", "2a", 0, 0, 0], ["Pb", "2d", 0.5, 0, 0.5], ["Br", "4e", 0.1272, 0.0445, 0.259], ["Br", "4e", 0.2475, 0.6829, 0.0636], ["Br", "4e", 0.3951, 0.1958, 0.0644]], "relaxed_in": "r²SCAN+rVV10", "starting_structure": "a calculated one from the Alexandria database"}, "values": {"mean_charges_e": {"Rb": 0.85, "Ba": 1.55, "Pb": 1.22, "Br": -0.75}, "mean_basin_volumes_Å3": {"Rb": 29.8, "Ba": 28.1, "Pb": 25.1, "Br": 45.5}}, "ground_state": {"method": "r²SCAN+rVV10", "program": "our DFT code", "energy_above_hull_meV_per_atom": 48, "magnetic_order": "none"}, "run_times": {"this_property": ["Our DFT code, r²SCAN+rVV10 single point with Bader charges (20 atoms, 60 k-points): 26 s on 16 vCPUs (Intel Xeon)."]}}